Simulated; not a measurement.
{"step": "CHCCHCH(O)CCHC* → CHCCH(O)CHCCH* + C*", "face": "Rh(100)", "about": "Part of a network of reactions for the thermal atomic layer deposition of Rh on itself. The slab was cut from the crystal at rev-vdW-DF2's lattice (a = 3.811 Å), and is 7.6 Å thick, with its lowest 60% of atoms held. In rev-vdW-DF2 its surface energy is 14% above that of the lowest face that was tried, (111). In rev-vdW-DF2's tests of this slab with Cl, CO and an adatom, a finer k-mesh than the energies' moved an energy of adsorption by up to 0.01 eV (0.6%), a wider cell (where the site was the same) by 0.007 eV (0.4%), and more held layers by 0.02 eV (1.1%), where the percentages are of those energies' mean size.", "method": "Plane-wave PAW DFT in our DFT code. rev-vdW-DF2 made the structures and vibrations, from starts that learned potentials proposed, and r²SCAN+rVV10, optB88-vdW and RPBE are single points on those structures. optB88-vdW is close kin to rev-vdW-DF2, so their agreement shows little, and RPBE has no dispersion, so it binds large fragments too weakly. A star marks what is adsorbed. Each fragment is alone in its cell on a clean face, where a film that grows is crowded and rough. Energies are electronic, with no zero-point energy unless they say so. The slab is Rh80, with its lowest 48 atoms held, in a cell of 1.16 nm² by 25 Å, with a dipole correction. Its k-mesh is 2×2 shifted for structures and 3×3 for energies, which are extrapolated from a Gaussian smearing of 0.2 eV. Each energy had a search for lower electronic states. rev-vdW-DF2's also tested for a magnet, and the other methods have spin only where it found one. Wavenumbers are with the slab held still, so by the reduced mass the stretch of a bond to one of its atoms is too low, by up to about half where that atom is much the lighter. Reactants and products are each at their lowest found, and apart, from runs that aren't among those timed here. Atoms count as bonded within 1.22 times the sum of their covalent radii plus 0.1 Å, and hollows of different stacking aren't told apart.", "search": "The learned potential PET-MAD began 18 scans and 40 guesses with the bonds half made, and refined the lowest, which it also tried at 24 other places. Another learned potential climbed from 32 copies of the lowest tops. DFT tried 1 of the lowest paths, and a lower one may exist. Moves between sites and conformers are taken to be faster than the step. One calculator jumped between all these structures, which is the likely cause of any warning on its trajectory's energy.", "known_errors": ["Against 15 barriers of small molecules on Ru, Rh, Ir and NiAl, derived from measurements (three are those of functionals that match molecular beams, one of them RPBE), the mean absolute error was 0.41 eV (46% of the mean size) in rev-vdW-DF2, 0.50 (55%) in r²SCAN+rVV10, 0.35 (39%) in optB88-vdW and 0.16 (18%) in RPBE. On average rev-vdW-DF2 put the 7 from the gas 0.56 eV (77%) too low, the 5 splittings on the surface 0.29 eV (31%) too low and the 3 recombinations 0.28 eV (22%) too high. In rev-vdW-DF2, 29 differences between them of over 0.2 eV (0.87 on average) were 58% off, and 86% had the right sign. So rev-vdW-DF2 missed our pass mark (0.2 eV and 25%, with differences under 50% off and 85% right in sign). RPBE met it. Trends between faces are barely tested. No measured case had a halogen, a precursor or a large ligand, or was on Mo or a silicide.", "A random 162 steps were searched again on PET-MAD alone, about three times as hard and from another seed. In rev-vdW-DF2 its top was over 0.1 eV lower (about 14% of a typical barrier) in 24, and that much higher in 11. Only 10 of the lower ones were converged saddles that lead to the products, and those were at most 0.5 eV lower.", "As a test of the program alone, VASP made r²SCAN+rVV10 single points on the same structures for 1099 steps of smaller fragments without spin. Its barriers differed from our DFT code's by a mean 0.004 eV (0.6% of their mean size), and by at most 0.03."], "outcome": "The top is a saddle that was converged on DFT's forces, with a negative curvature along its mode. DFT relaxations from its two sides gave the structures before and after it. Those could stop at 0.05 eV/Å, so either may be a shelf and no true minimum.", "top_above_the_reactants_eV": {"rev-vdW-DF2": 0.94, "r²SCAN+rVV10": 0.89, "optB88-vdW": 1.05, "RPBE": 1.06, "range": "0.17 eV, 17% of their mean size (0.16 eV without RPBE)"}, "reaction_energy_eV": {"rev-vdW-DF2": -0.95, "r²SCAN+rVV10": -1.11, "optB88-vdW": -0.84, "RPBE": -0.77, "range": "0.34 eV, 37% of their mean size (0.27 eV without RPBE)", "signs": "agree"}, "rates": {"about": "By transition-state theory, at kT/h over the highest in free energy of the top and the two sides, with no tunnelling, diffusion or count of equivalent paths. Where two fragments meet, a constant is per site, and is to be multiplied by both coverages. The adsorbate's atoms vibrate harmonically on a rigid slab, with imaginary modes and those under 50 cm⁻¹ raised to that, which understates the entropy of what is loosely bound.", "°C": [200, 300, 400], "forward": {"rev-vdW-DF2_zero_point_change_to_the_top_eV": -0.1, "rev-vdW-DF2_prefactor_over_the_top_at_300_°C_per_s": "8.7e+12", "log10_rate_constant_per_s": {"rev-vdW-DF2": [3.9, 5.6, 6.7], "r²SCAN+rVV10": [4.5, 6.0, 7.1], "optB88-vdW": [2.8, 4.6, 5.9], "RPBE": [2.6, 4.5, 5.8], "range": [1.9, 1.5, 1.3], "range_without_RPBE": [1.7, 1.4, 1.2]}}, "backward": {"rev-vdW-DF2_zero_point_change_to_the_top_eV": -0.03, "rev-vdW-DF2_prefactor_over_the_top_at_300_°C_per_s": "7.6e+12", "log10_rate_constant_per_s": {"rev-vdW-DF2": [-7.0, -3.5, -1.0], "r²SCAN+rVV10": [-8.1, -4.4, -1.8], "optB88-vdW": [-6.9, -3.4, -1.0], "RPBE": [-6.4, -3.0, -0.6], "range": [1.7, 1.4, 1.2], "range_without_RPBE": [1.2, 1.0, 0.8]}}}, "in_rev-vdW-DF2": {"apart": {"CHCCHCH(O)CCHC*": "C to 3 Rh; C to 1 Rh (×2); C to 2 Rh (×3); O to 1 Rh", "CHCCH(O)CHCCH*": "C to 2 Rh (×4); C to 1 Rh; O to 2 Rh", "C*": "C to 5 Rh"}, "along_the_path": {"before": {"eV_against_the_top_on_the_structures_mesh": -0.38, "parting_C1–C2_Å": 1.48, "bonded": "C to 4 Rh; C to 2 Rh (×4); O to 2 Rh; C to 1 Rh"}, "top": {"eV_against_the_top_on_the_structures_mesh": 0.0, "parting_C1–C2_Å": 1.65, "bonded": "C to 4 Rh; C to 2 Rh (×4); O to 2 Rh; C to 1 Rh"}, "after": {"eV_against_the_top_on_the_structures_mesh": -1.04, "parting_C1–C2_Å": 2.67, "bonded": "C to 5 Rh; C to 2 Rh (×4); O to 2 Rh; C to 1 Rh"}}, "at_the_top": {"bonds_to_the_slab_Å": {"C1–Rh(s)": [1.99, 2.04, 2.06, 2.13], "C2–Rh(s)": [2.17, 2.23], "C4–Rh(s)": [2.01, 2.04], "O7–Rh(s)": [2.07, 2.11], "C8–Rh(s)": [2.2], "C10–Rh(s)": [2.04, 2.07], "C11–Rh(s)": [2.07, 2.07]}, "own_bonds_Å": {"C1–C2": 1.65, "C2–C4": 1.47, "C4–C5": 1.53, "C5–O7": 1.46, "C5–C8": 1.53, "C8–C10": 1.43, "C10–C11": 1.42}, "bader_charge_e": -1.41, "bader_charges_e": {"C1": -0.44, "C2": -0.13, "C4": -0.2, "C5": 0.46, "O7": -0.86, "C8": -0.07, "C10": -0.2, "C11": -0.2}, "work_function_eV": {"clean": 5.37, "with_it": 4.66}, "d_band_centre_of_the_bonded_atoms_when_clean_eV": -1.69, "largest_move_of_a_slab_atom_Å": 0.23, "wavenumbers_cm-1": "206i 198 226 241 319 348 358 370 402 427 446 476 483 511 515 568 598 677 696 776 817 832 888 938 1003 1024 1088 1121 1192 1193 1217 1384 2884 2960 2975 3016", "structure_Å": "C1 0.00 0.00 0.78; C2 -1.33 -0.18 1.75; H3 -0.97 -0.09 2.79; C4 -2.39 -1.17 1.50; C5 -2.84 -2.39 2.30; H6 -3.01 -2.17 3.37; O7 -4.14 -2.65 1.68; C8 -1.99 -3.65 2.14; H9 -1.21 -3.82 2.90; C10 -2.60 -4.77 1.49; C11 -2.60 -6.18 1.54; H12 -2.61 -6.73 2.49; Rh(s) -1.14 -1.51 -0.03; Rh(s) -1.36 1.34 0.20; Rh(s) 1.46 -1.37 0.07; Rh(s) 1.39 1.32 0.09; Rh(s) -3.93 -1.24 0.17; Rh(s) -4.03 -4.13 0.18; Rh(s) -1.20 -4.07 0.13; Rh(s) -3.94 -6.79 0.08; Rh(s) -1.26 -6.79 0.08"}}, "run_times": ["a search for a fragment's poses with the learned potential PET-MAD (92 atoms): 672 s on 16 vCPUs (AMD EPYC).", "a search for a step's saddles with the learned potential PET-MAD (92 atoms): 801 s on 16 vCPUs (Intel Xeon).", "rev-vdW-DF2 search for a saddle and its ends in our DFT code, with the learned potential PET-MAD choosing the steps (92 atoms): 515 s on 16 vCPUs (AMD EPYC).", "rev-vdW-DF2 relaxation of a slab in our DFT code (80 atoms): 67 s on 16 vCPUs (Intel Xeon).", "rev-vdW-DF2 single point on a slab in our DFT code, with a search for lower electronic states, 3 runs (80 to 92 atoms): 36 to 541 s each on 16 vCPUs (AMD EPYC, Intel Xeon).", "r²SCAN+rVV10 single point on a slab in our DFT code, with a search for lower electronic states, 2 runs (80 to 92 atoms): 157 to 224 s each on 16 vCPUs (AMD EPYC).", "optB88-vdW single point on a slab in our DFT code, with a search for lower electronic states, 2 runs (80 to 92 atoms): 129 to 183 s each on 16 vCPUs (Intel Xeon).", "RPBE single point on a slab in our DFT code, with a search for lower electronic states, 2 runs (80 to 92 atoms): 68 to 153 s each on 16 vCPUs (Intel Xeon).", "searches for saddles and their ends with a learned potential, and not DFT (92 atoms): 21 s on one shared H100.", "rev-vdW-DF2 force constants of an adsorbate by finite differences in our DFT code, 2 runs (92 atoms): 851 to 1,137 s each on 16 vCPUs (AMD EPYC)."]}